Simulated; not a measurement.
{"formula": "W2Ni5Ir2", "space_group": "P-1", "property": "orbital make-up of the electronic states", "method": {"name": "r²SCAN, with Löwdin's projections of the states", "program": "our DFT code", "known_error": "In our tests on 61 crystals, our DFT code and VASP agreed within 0.05 eV on a centre and 1 point on a share nine times in ten, but another choice of orbitals often changes a share by 10 to 60% of itself, and typically moves a centre by 0.1 eV, or by 0.3 for an early metal's d and 0.7 for a metal's p."}, "notes": ["Our DFT code projects the states on free atoms' orbitals, made orthogonal by Löwdin's method, and our own script averages over energy, so counts and shares are approximate.", "A shell's centre is the mean energy of the middle 80% of its filled states, over all its element's atoms, and its marks are the means around their 10% and 90% points. Its count includes its share of the bonds, so a formally empty shell has one too.", "Energies are from the Fermi level, and states are counted down to −12 eV, or −17 for W 5d. A shell may have gaps between its marks, so its centre is a mean and needn't be a level. Weight in a distant band can pull a mark far out, and the centre too.", "Densities of states are of both spins, and are converged to about 5%, except beside narrow peaks and in dips. Those at the Fermi level are averaged over about 0.1 eV, so beside a steep edge they take in its tail.", "The rest of the states lies in shells that aren't named, such as most elements' outer s, or in no orbital, as between the atoms. Most metals' empty p shells aren't projected on, so their neighbours' counts and shares take in part of that weight.", "These states are calculated without spin–orbit coupling, which would split Ir 5d and W 5d."], "values": {"filled_shells": {"W 5d": {"electrons_per_atom": 5.0, "centre_eV": -3.54, "lower_mark_eV": -6.0, "upper_mark_eV": -0.8}, "Ni 3d": {"electrons_per_atom": 8.8, "centre_eV": -2.06, "lower_mark_eV": -4.2, "upper_mark_eV": -0.6}, "Ir 5d": {"electrons_per_atom": 7.9, "centre_eV": -3.86, "lower_mark_eV": -6.0, "upper_mark_eV": -0.9}}, "states_at_the_fermi_level_per_eV_per_atom": 0.8, "mean_states_per_eV_per_atom_in_ranges_from_the_fermi_level": {"−1.5 to 0 eV": 1.46, "−0.3 to 0 eV": 1.0, "0 to 0.3 eV": 0.66, "0 to 1.5 eV": 0.63}, "shares_at_the_fermi_level_percent": {"Ni 3d": 54, "Ir 5d": 19, "W 5d": 18, "the rest": 9}, "states_at_the_fermi_level_per_eV_per_atom_of_its_element": {"W 5d": 0.65, "Ni 3d": 0.78, "Ir 5d": 0.67}}, "structure": {"cell": {"a": 4.477, "b": 4.542, "c": 5.839, "alpha": 83.27, "beta": 75.05, "gamma": 80.38}, "sites": [["W", "2i", 0.4366, 0.8812, 0.2381], ["Ni", "1a", 0, 0, 0], ["Ni", "2i", 0.1025, 0.227, 0.56], ["Ni", "2i", 0.2206, 0.4359, 0.1087], ["Ir", "2i", 0.3276, 0.6769, 0.6771]], "relaxed_in": "r²SCAN", "starting_structure": "a calculated one from the Alexandria database"}, "ground_state": {"method": "r²SCAN", "program": "our DFT code", "energy_above_hull_meV_per_atom": 116, "magnetic_order": "none"}, "notes_on_the_results": {"notes": ["Within 1.5 eV of the Fermi level the density of states, per eV and atom and averaged over about 0.1 eV, is highest (1.84) at the lower end of that range. Within 1.5 eV of the Fermi level it is lowest (0.53) at +1.05 eV."]}, "run_times": {"this_property": ["Our DFT code, r²SCAN single point with density of states (9 atoms, 448 k-points, 2,700-point k-mesh for the density of states): 74 s on 16 vCPUs (AMD EPYC)."]}}